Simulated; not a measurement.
{"film": "amorphous CaMgSi₂O₆", "guest": "Ca", "method": "Plane-wave PAW DFT in our DFT code, at Γ, in fixed periodic cells with one added atom of the guest. Many starts were proposed by a learned potential, and r²SCAN found every structure here, with a cutoff of 330 eV, coarse grids and a held total spin. Energies are single points at those structures, with a free spin and the program's search for lower electronic states, in r²SCAN, r²SCAN+rVV10 and PBEsol at 570 eV, and in HSE06 and DD-PBE0 at 510 eV. (The cutoffs are smooth, and the program's warnings quote their upper ends, 10% higher.) Another method may prefer another site, spin or path than r²SCAN's. DD-PBE0 is PBE0 with 1/ε∞ of exact exchange, here 0.38. A full shell with a wide gap was tested for a magnetic state only in r²SCAN. There is no spin–orbit coupling, and no thermal or zero-point term. A cell's highest filled and lowest empty Kohn–Sham levels are given where they lie at the guest, shifted for its images, which can put them outside the gap.", "cells": "The film is modelled by 6 periodic cells, with no surface, which were chosen from 8 for a low energy, a wide gap and few dangling bonds. First the learned potential PET-MAD-S 1.6 quenched them from the melt at a median rate of about 70 K/ps, with springs to keep hot anions from pairing. r²SCAN, in an earlier build of our DFT code, then aged each by keeping whichever of over 100 local disturbances lowered it, and r²SCAN+rVV10 relaxed it to zero stress. This record uses 2 of them.", "check_against_measurements": "We found no measured energy of solution or charge level to check these against. Ten ions' bonds in silica, two silicate glasses and As₂Se₃ were a mean of 3.7% from those in X-ray absorption, and mostly too long, which missed our mark of 3%. The measured ions have compensating charges nearby, which these lack, and six are in a glass of another composition.", "known_errors": "Cells scatter by a median 0.14 eV, and in 10 trials another seed's first search moved the stablest energy by a mean of 0.15 eV (each about 6% of a typical one), and at worst by 0.65 eV. In cells four times as large, 9 energies at charge +1 moved by a mean of 0.02 eV (about 1%), 16 at +2 by 0.10 eV (2%), and 10 at higher charges by 0.25 eV (5%), and at worst by 0.53 eV. About a tenth of charged sites have a potential that is centred away from the guest, and can be further off. VASP's r²SCAN, at the same structures, differed from 21 energies of solution by a mean of 0.04 eV (1.5%). A search twice as hard found a site over 0.1 eV lower for 16 of 81 charges, and ended that much higher for 3. Real films have rarer and deeper sites, and other defects, than a few small cells do, and their density may differ.", "film_alone": {"atoms_in_a_cell": {"Ca": 11, "Mg": 11, "O": 66, "Si": 22}, "density_g_per_cm3": 2.88, "r²SCAN_permittivity_at_Γ_as_a_median_of_three_cells": {"static": 7.91, "optical": 2.63}, "gap_at_Γ_eV": {"r²SCAN": 4.8, "r²SCAN+rVV10": 4.7, "PBEsol": 4.13, "HSE06": 5.9, "DD-PBE0": 7.95}}, "definitions": "An energy of solution is that of moving one atom from its own crystal (fcc Ca, relaxed in each semilocal method on a dense mesh), or from the vacuum, to the lowest site found in a cell. Any electrons go to or from the middle of that method's gap. A real contact sets another Fermi level, and each eV higher adds the charge × 1 eV, so a negative energy needn't mean that the metal dissolves. A charge is the whole cell's, and needn't be the guest's oxidation state. Its images are corrected by Kumagai and Oba's scheme. Charges from 0 to +2 were tried. A learned potential relaxed over 100 starts in a cell, in its voids and its bonds, and at each charge r²SCAN relaxed the lowest few and some others. In cell 1 r²SCAN also started from low sites found there for In, Ag and Cu. In cell 2 r²SCAN also started from low sites found there for Mo, Au and Ru. The guest replaces no atom, so a slow reaction with the film could end lower. A charge has values only if r²SCAN leaves no loose electron, hole or spin in the film in at least half of the cells, though the film's own bonds may take up or give a pair of electrons. A level under 0 or over the gap lies in a band. Two of the film's atoms count as bonded up to 0.33 Å over their covalent radii's sum, unless both are Si, Ge, B or P and they share two or more N, O or C neighbours. A bond is listed as broken or made only if their distance also changes by over 0.5 Å, and a metal's contacts with metals, Si or Ge aren't listed.", "stablest_charge_at_mid-gap": {"r²SCAN": "+2", "r²SCAN+rVV10": "+2", "PBEsol": "+2", "HSE06": "+2", "DD-PBE0": "+2"}, "its_mean_energy_of_solution_eV": {"from_its_crystal": {"r²SCAN": -4.13, "r²SCAN+rVV10": -4.41, "PBEsol": -3.97}, "from_the_free_atom": {"r²SCAN": -6.23, "r²SCAN+rVV10": -6.65, "PBEsol": -6.07, "HSE06": -6.14, "DD-PBE0": -6.66}}, "mean_charge_levels_over_the_valence_edge_eV": {"r²SCAN": {"+2/0": 3.67}, "r²SCAN+rVV10": {"+2/0": 3.64}, "PBEsol": {"+2/0": 3.12}, "HSE06": {"+2/0": 4.5}, "DD-PBE0": {"+2/0": 5.8}}, "methods_agree_on": {"the_stablest_charge": true, "the_sign_from_its_crystal": true, "the_sign_from_the_free_atom": true}, "by_charge": {"0": {"mean_from_its_crystal_eV": {"r²SCAN": -1.6, "r²SCAN+rVV10": -1.84, "PBEsol": -1.86}, "mean_from_the_free_atom_eV": {"r²SCAN": -3.7, "r²SCAN+rVV10": -4.08, "PBEsol": -3.97, "HSE06": -3.04, "DD-PBE0": -3.02}, "r²SCAN_lowest_sites": {"cell 1": {"from_its_crystal_eV": -1.66, "film's_bonds_changed": {"broken": {"Ca–O": 5, "Mg–O": 2, "Si–O": 1}, "made": {"Ca–O": 3, "Mg–O": 4}}, "neighbours_Å": "O 2.22, O 2.32, O 2.38, O 2.40, O 2.45, O 2.49, O 2.73", "guest's_Bader_charge_e": 1.62, "cell's_moment_μB": 0, "atoms_within_3.6_Å_of_the_guest_xyz": "O -0.08 1.53 1.61; O -0.38 -2.27 0.28; O -2.32 0.11 0.48; O 1.46 -0.91 -1.67; O -0.98 0.69 -2.14; O 1.66 1.57 -1.00; O 2.44 -0.36 1.17; Si 2.51 0.32 -1.69; Mg -1.79 2.27 1.03; Mg -0.08 -0.88 -3.02; Si 0.15 1.23 3.16; Si -2.30 1.63 -1.99; Ca 2.21 -2.70 -0.37"}, "cell 2": {"from_its_crystal_eV": -1.54, "film's_bonds_changed": {"broken": {"Ca–O": 6, "Mg–O": 6, "Si–O": 2}, "made": {"Ca–O": 7, "Mg–O": 9, "Si–O": 3, "Si–Si": 1}}, "neighbours_Å": "O 2.35, O 2.36, O 2.36, O 2.37, O 2.39, O 2.39, O 2.44", "guest's_Bader_charge_e": 1.6, "cell's_moment_μB": 0, "atoms_within_3.6_Å_of_the_guest_xyz": "O -1.14 -2.05 0.12; O -1.94 1.08 -0.79; O 1.70 -1.58 0.44; O 1.42 1.10 -1.55; O 0.92 1.26 1.81; O -0.06 -0.85 -2.24; O -1.94 -0.04 1.48; Si 0.45 0.56 -2.83; Si -1.67 -1.82 1.69; Mg 0.63 -2.95 -0.56; Si -2.84 1.00 0.61; O -0.57 -1.49 2.86; Si 1.83 2.49 1.21; O -0.78 1.68 -2.82; Ca 1.96 -0.67 2.76; O 3.03 1.86 0.27; Si 3.28 -1.43 0.13"}}}, "+2": {"mean_from_its_crystal_eV": {"r²SCAN": -4.13, "r²SCAN+rVV10": -4.41, "PBEsol": -3.97}, "mean_from_the_free_atom_eV": {"r²SCAN": -6.23, "r²SCAN+rVV10": -6.65, "PBEsol": -6.07, "HSE06": -6.14, "DD-PBE0": -6.66}, "r²SCAN_lowest_sites": {"cell 1": {"from_its_crystal_eV": -4.37, "charge_correction_in_that_eV": 0.74, "film's_bonds_changed": {"broken": {"Ca–O": 8, "Mg–O": 2}, "made": {"Ca–O": 4, "Mg–O": 3}}, "neighbours_Å": "O 2.22, O 2.27, O 2.35, O 2.39, O 2.49, O 2.62, O 2.63", "guest's_Bader_charge_e": 1.62, "cell's_moment_μB": 0, "atoms_within_3.6_Å_of_the_guest_xyz": "O -0.04 1.53 1.61; O -0.39 -2.23 0.26; O -2.30 0.19 0.47; O 1.57 -0.75 -1.64; O -0.97 0.86 -2.13; O 2.34 -0.44 1.10; O 1.79 1.73 -0.86; Mg 0.03 -0.78 -2.95; Mg -1.75 2.28 1.10; Si 2.59 0.51 -1.62; Si 0.30 1.36 3.14; Si -2.29 1.81 -1.93; Si 2.80 0.79 2.07; Ca 2.47 -2.59 -0.29"}, "cell 2": {"from_its_crystal_eV": -3.89, "charge_correction_in_that_eV": 1.02, "film's_bonds_changed": {"broken": {"Ca–O": 20, "Mg–O": 9, "Si–O": 3}, "made": {"Ca–O": 21, "Mg–O": 12, "Si–O": 2}}, "neighbours_Å": "O 2.32, O 2.35, O 2.37, O 2.41, O 2.56, O 2.58, O 2.91", "guest's_Bader_charge_e": 1.63, "cell's_moment_μB": 0, "atoms_within_3.6_Å_of_the_guest_xyz": "O 1.67 1.26 0.99; O 0.24 -0.69 -2.24; O 1.14 -1.94 0.75; O -1.81 1.58 0.21; O -0.01 2.04 -1.56; O -2.13 -1.01 -1.06; O -1.21 -1.80 1.94; Si -1.58 2.31 -1.22; Si -1.33 -1.18 -2.49; Si -0.12 -2.84 1.20; Mg -3.28 0.18 0.36; Mg 1.26 3.07 -0.36; Mg 0.61 1.16 -3.26; Si 2.16 1.24 2.51; Ca 2.31 -2.40 -1.28"}}}}, "charges_with_no_value": {"+1": "In r²SCAN an electron lies in the film, away from the guest, in most or all of the cells."}, "doubts": ["Some of these results are doubtful; see the notes after them."], "notes_on_the_results": {"doubts": ["At charge 0 in cell 1, in r²SCAN, r²SCAN+rVV10 and PBEsol, an electron lies in the film, away from the guest.", "At charge 0, the cells' sites rank quite differently in PBEsol than in r²SCAN, so the mean there is probably too high, and its levels unsure."]}, "run_times": ["the guest's starting places, by geometry alone, 2 runs: 11 to 13 s each on 4 vCPUs (AMD EPYC 9755).", "relaxations with a learned potential, and not DFT, 12 runs (111 atoms): 4 to 28 s each on one shared H100.", "relaxations at each charge, in r²SCAN at the searches' cutoff, in our DFT code, 2 runs (111 atoms): 31 to 60 s each on one H100.", "relaxations at each charge, in r²SCAN at the searches' cutoff, in our DFT code, 6 runs (111 atoms): 15 to 171 s each on 4 vCPUs (AMD EPYC 9755).", "single points in r²SCAN, then r²SCAN+rVV10, then PBEsol, with the search for lower states, in our DFT code, 6 runs (110 to 111 atoms): 50 to 110 s each on 8 vCPUs (AMD EPYC, AMD EPYC 9755, Intel Xeon).", "single points in HSE06, then DD-PBE0, with the search for lower states, in our DFT code, 2 runs (110 atoms): 20 to 23 s each on one H200.", "relaxations of the film with the guest taken out, in r²SCAN at the searches' cutoff, in our DFT code, 3 runs (110 atoms): 182 to 324 s each on 4 vCPUs (AMD EPYC 9755).", "single points in r²SCAN, with the search for lower states, in our DFT code, 3 runs (110 atoms): 97 to 220 s each on 8 vCPUs (AMD EPYC 9755).", "single points in HSE06, then DD-PBE0, with the search for lower states, in our DFT code, 4 runs (111 atoms): 16 to 24 s each on one H100.", "the free atom in r²SCAN, in our DFT code (1 atoms): 54 s on 8 vCPUs (AMD EPYC).", "the free atom in r²SCAN+rVV10, in our DFT code (1 atoms): 56 s on 8 vCPUs (AMD EPYC).", "the free atom in PBEsol, in our DFT code (1 atoms): 7 s on 8 vCPUs (AMD EPYC).", "the free atom in HSE06, in our DFT code (1 atoms): 33 s on 8 vCPUs (AMD EPYC).", "the free atom in DD-PBE0, in our DFT code (1 atoms): 55 s on 8 vCPUs (AMD EPYC 9755).", "the guest's own crystal, relaxed in r²SCAN, in our DFT code (1 atoms): 35 s on 8 vCPUs (AMD EPYC).", "the guest's own crystal, relaxed in r²SCAN+rVV10, in our DFT code (1 atoms): 47 s on 8 vCPUs (AMD EPYC).", "the guest's own crystal, relaxed in PBEsol, in our DFT code (1 atoms): 14 s on 8 vCPUs (AMD EPYC)."]}